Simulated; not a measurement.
{"material": "amorphous SiO₂/largely crystalline HfO₂ with an oxide layer of 50% Sm and 50% V", "family": "dipole layers between amorphous silica and largely crystalline hafnia", "design": {"dopant": "Sm", "codopant": "V", "share": 50}, "added_cations_1e14_per_cm2": {"Sm": 3.63, "V": 3.63}, "method": "Learned potentials made this structure. NEP89 quenched the two films, and PET-MAD relaxed them, and then, with every mass set to 25 u, melted the middle of the stack at 5000 K, held it at 3200 K for 4.5 ps, cooled it to 1400 K in 9 ps and then to 100 K, and relaxed it. r²SCAN in our DFT code at 500 eV (PAW, Γ point, dipole correction) then relaxed it for up to 12 steps, towards 0.12 eV/Å. Atoms tagged 0 stayed where the potentials put them, and those tagged 2 moved as one body. The undoped stacks' and crystalline oxides' values were calculated beforehand in our DFT code, with the same PAW files. A threshold shift is the vacuum step of a blank, which is the same stack with a layer of HfO₂, less this stack's. The learned potential is poor for open 4f shells, so it melted Y in place of Sm, and only the DFT relaxation tells the two apart. There Sm is trivalent, with its 4f electrons held in the core, so their levels are left out of the gap.", "check_against_measurements": "This method missed its check: for six elements, differences between mean shifts were 0.32 V off, where 0.25 was allowed and predicting no change gives 0.44. That supports a large change's direction, and not its size. The other quantities are unchecked. No measured shift was compared for Sm. No measured shift was compared for V.", "limits": "There is no silicon channel, gate metal or fixed charge, and the layer was put at the interface by hand. The potentials have no explicit long-range electrostatics. PET-MAD's energies favour large dipoles more than r²SCAN's do, so it probably exaggerates differences between layers. The slab's free faces can set its gap. The melt's height is fixed by an assumed volume for each oxide, which the added thickness mostly repeats.", "note": "This is one small glass. Its step scatters from glass to glass by 0.6 to 1.2 V, depending on the layer, so only the mean of many is a prediction. A state's shares are as our DFT code divides it among the atoms, and another division would give other shares.", "caution": "Some of these results are doubtful; see the notes after them.", "zero_of_the_shifts": "The blank only adds HfO₂ to HfO₂, which should shift nothing, yet its vacuum step lies 0.26 ± 0.05 V from that of the stack with no layer, for an unknown cause. So the zero of these shifts is unsure by about that much, and those from the blank were mostly more negative than the measured ones. This layer's mean shift is negative from the blank and positive from the stack with no layer, so the calculation doesn't show which way it moves a threshold.", "threshold_shift_of_all_cells_V": {"mean": -0.241, "standard_error": 0.066, "cells": 127, "mean_from_the_stack_with_no_layer": 0.026}, "r2SCAN": {"vacuum_step_hafnia_less_silica_eV": -2.052, "slab_gap_eV": 2.468, "highest_filled_state_shares": {"O": 0.94, "Si": 0.04, "Hf": 0.0, "V": 0.0, "Sm": 0.01}, "lowest_empty_state_shares": {"O": 0.28, "Si": 0.0, "Hf": 0.06, "V": 0.66, "Sm": 0.01}, "threshold_shift_V": 0.656, "largest_force_left_eV_per_angstrom": 0.065, "dopants": {"Sm": {"effective_coordination_number": 5.15, "oxygen_bond_angstrom": 2.312, "share_of_its_oxygens_on_Si": 0.47, "share_of_its_oxygens_on_Hf": 0.32}, "V": {"effective_coordination_number": 3.83, "oxygen_bond_angstrom": 1.703, "share_of_its_oxygens_on_Si": 0.0, "share_of_its_oxygens_on_Hf": 0.67}}, "Si_O_Si_bridges": 44, "oxygens_on_one_Si": 8, "O_O_bonds": 0}, "structure_from_the_learned_potentials": {"cell_angstrom": [10.5, 10.5, 30.0], "elements": "O O Si O Si O O O O O Si Si O O O O O O O Si O O Si O O O O O Si O O O O Si O Si O Si O O Si O O O Si O O O Si O Si Si Si Si Si O O O O O O O O O Si Si Si Si O Si O Si O O O Hf O O O O O O O Hf Hf O O O O O Hf Hf O O O O O O Hf Hf O O Hf O Hf O O Hf Hf O Hf Hf O O Hf O Hf O O Hf O O O O O O Hf O Hf O O Hf O O O Hf O Hf Hf O O Hf Hf O O O O O V O O O Sm O V O O O O V Sm O V O Sm O O Sm", "tags": "111011001000011111000100110010101011101010011011010000000011000001111111212212121112222111212211112111111221122112221222212122221122111211222112111111111111111111111111", "positions_angstrom": [[2.344, 3.668, 12.113], [10.25, 4.597, 9.692], [1.157, 0.704, 9.387], [2.556, 7.418, 8.881], [1.675, 2.198, 12.129], [0.235, 2.655, 12.775], [2.048, 0.667, 8.054], [3.734, 3.728, 6.12], [1.214, 9.673, 9.959], [0.396, 8.59, 7.836], [4.088, 7.032, 8.53], [5.14, 9.681, 7.001], [4.251, 5.845, 7.443], [5.529, 7.52, 12.325], [7.74, 8.433, 12.84], [7.918, 7.052, 17.351], [0.442, 7.172, 10.175], [10.264, 5.411, 12.187], [7.866, 5.01, 7.731], [4.957, 4.532, 6.805], [5.914, 10.472, 8.203], [8.214, 10.467, 9.486], [1.022, 4.642, 8.694], [4.654, 8.32, 7.74], [8.864, 1.981, 10.955], [6.432, 8.946, 10.402], [7.579, 8.41, 8.032], [7.849, 2.363, 8.471], [10.094, 4.088, 13.178], [9.134, 9.117, 5.959], [8.917, 9.088, 15.796], [1.551, 3.405, 7.782], [6.963, 4.236, 10.143], [1.189, 8.236, 9.184], [3.896, 3.353, 19.489], [9.976, 5.945, 10.62], [5.97, 4.8, 12.708], [7.139, 3.821, 8.551], [3.363, 5.942, 11.941], [9.204, 5.132, 5.588], [3.091, 4.607, 11.072], [6.347, 9.361, 5.926], [3.873, 10.435, 6.328], [2.289, 4.904, 9.693], [6.49, 0.551, 13.812], [7.524, 7.031, 5.845], [6.435, 2.412, 11.863], [1.583, 1.71, 10.565], [2.306, 0.413, 6.47], [3.253, 8.564, 11.708], [7.704, 5.474, 6.183], [7.001, 9.549, 9.026], [0.225, 5.644, 5.976], [2.143, 3.384, 6.24], [7.676, 8.526, 6.406], [5.615, 3.677, 8.021], [6.231, 4.824, 5.776], [2.024, 1.841, 5.737], [4.743, 6.823, 9.978], [10.252, 1.287, 8.832], [0.423, 7.21, 5.52], [0.58, 5.734, 7.57], [1.295, 9.807, 5.804], [1.266, 4.502, 5.411], [0.193, 8.676, 6.244], [4.134, 7.278, 11.458], [5.908, 3.864, 11.354], [8.782, 1.451, 9.433], [8.486, 6.447, 10.617], [8.009, 2.292, 12.273], [7.963, 1.13, 13.409], [6.442, 8.89, 12.019], [9.197, 6.791, 22.754], [5.776, 6.074, 19.016], [7.447, 9.544, 24.528], [5.7, 8.255, 24.148], [4.273, 4.012, 16.607], [2.202, 4.271, 22.564], [0.343, 6.766, 17.017], [3.951, 1.861, 24.587], [6.448, 3.129, 19.205], [1.024, 9.402, 16.618], [7.433, 0.344, 20.909], [9.204, 3.013, 24.152], [0.449, 0.427, 23.054], [5.705, 4.263, 22.567], [0.453, 1.861, 24.581], [4.191, 1.436, 17.486], [9.366, 5.304, 18.808], [6.579, 9.837, 14.917], [9.198, 8.256, 24.146], [9.102, 9.654, 20.382], [3.944, 9.546, 24.522], [7.448, 7.104, 24.575], [4.013, 0.323, 20.987], [9.002, 2.699, 18.74], [1.74, 8.054, 19.803], [7.532, 5.231, 20.806], [7.449, 5.672, 23.048], [0.318, 1.472, 18.346], [4.375, 8.772, 19.417], [5.795, 10.29, 12.542], [4.782, 7.465, 17.846], [0.426, 5.398, 20.895], [0.665, 6.65, 19.095], [3.946, 7.106, 24.574], [3.949, 4.301, 24.52], [2.235, 4.166, 20.403], [2.295, 9.828, 20.318], [0.445, 9.547, 24.518], [3.948, 5.674, 23.048], [7.161, 8.01, 15.699], [1.864, 2.861, 17.542], [7.453, 1.859, 24.589], [3.95, 0.427, 23.06], [0.451, 4.302, 24.515], [5.536, 4.552, 20.323], [5.703, 9.514, 22.569], [2.2, 6.794, 22.75], [5.704, 3.01, 24.155], [2.202, 1.542, 22.766], [0.422, 10.479, 20.998], [5.699, 6.788, 22.758], [1.915, 0.462, 18.816], [2.197, 9.517, 22.564], [9.201, 4.266, 22.565], [2.202, 3.013, 24.15], [5.702, 1.538, 22.773], [5.081, 0.174, 16.168], [0.316, 10.153, 14.138], [9.2, 1.542, 22.768], [7.451, 0.425, 23.061], [6.948, 1.222, 17.333], [2.942, 7.403, 17.189], [7.141, 8.421, 20.117], [2.198, 8.258, 24.143], [3.87, 5.4, 21.001], [5.704, 9.781, 20.519], [0.448, 5.676, 23.042], [7.454, 4.3, 24.523], [9.193, 9.517, 22.568], [9.444, 4.028, 20.365], [7.832, 6.746, 19.281], [0.45, 7.106, 24.57], [2.056, 5.281, 18.865], [7.725, 6.183, 14.807], [5.872, 8.986, 17.169], [10.271, 4.547, 14.687], [7.434, 2.672, 17.887], [5.587, 1.572, 14.691], [8.472, 3.732, 12.919], [1.725, 7.607, 14.651], [7.667, 6.263, 12.527], [0.606, 2.885, 20.12], [1.57, 7.8, 16.257], [9.524, 0.014, 18.733], [4.459, 3.842, 10.68], [9.535, 7.735, 19.852], [3.665, 9.789, 15.28], [3.527, 2.967, 17.71], [5.85, 4.742, 15.141], [7.42, 3.894, 16.61], [10.22, 10.187, 15.66], [5.475, 6.688, 16.031], [9.204, 5.354, 16.307], [10.203, 1.264, 16.4], [2.449, 1.12, 12.964], [2.494, 9.597, 13.459]]}, "structure_after_r2SCAN": {"cell_angstrom": [10.5, 10.5, 30.0], "elements": "O O Si O Si O O O O O Si Si O O O O O O O Si O O Si O O O O O Si O O O O Si O Si O Si O O Si O O O Si O O O Si O Si Si Si Si Si O O O O O O O O O Si Si Si Si O Si O Si O O O Hf O O O O O O O Hf Hf O O O O O Hf Hf O O O O O O Hf Hf O O Hf O Hf O O Hf Hf O Hf Hf O O Hf O Hf O O Hf O O O O O O Hf O Hf O O Hf O O O Hf O Hf Hf O O Hf Hf O O O O O V O O O Sm O V O O O O V Sm O V O Sm O O Sm", "tags": "111011001000011111000100110010101011101010011011010000000011000001111111212212121112222111212211112111111221122112221222212122221122111211222112111111111111111111111111", "positions_angstrom": [[2.337, 3.64, 12.135], [10.234, 4.567, 9.661], [1.156, 0.694, 9.377], [2.556, 7.418, 8.881], [1.661, 2.169, 12.109], [0.195, 2.616, 12.676], [2.048, 0.667, 8.054], [3.734, 3.728, 6.12], [1.189, 9.671, 9.971], [0.396, 8.59, 7.836], [4.088, 7.032, 8.53], [5.14, 9.681, 7.001], [4.251, 5.845, 7.443], [5.48, 7.472, 12.302], [7.698, 8.341, 12.815], [7.753, 6.874, 17.266], [0.461, 7.155, 10.172], [10.135, 5.375, 12.101], [7.866, 5.01, 7.731], [4.957, 4.532, 6.805], [5.914, 10.472, 8.203], [8.204, 10.464, 9.512], [1.022, 4.642, 8.694], [4.654, 8.32, 7.74], [8.876, 1.975, 10.931], [6.414, 8.912, 10.382], [7.579, 8.41, 8.032], [7.849, 2.363, 8.471], [10.058, 4.04, 13.083], [9.134, 9.117, 5.959], [8.886, 8.798, 15.69], [1.551, 3.405, 7.782], [6.932, 4.226, 10.153], [1.189, 8.236, 9.184], [3.737, 3.097, 19.368], [9.946, 5.948, 10.528], [5.842, 4.629, 12.63], [7.139, 3.821, 8.551], [3.38, 5.877, 11.909], [9.204, 5.132, 5.588], [3.073, 4.544, 11.052], [6.347, 9.361, 5.926], [3.873, 10.435, 6.328], [2.266, 4.903, 9.705], [6.485, 0.461, 13.795], [7.524, 7.031, 5.845], [6.419, 2.284, 11.753], [1.612, 1.7, 10.544], [2.306, 0.413, 6.47], [3.226, 8.493, 11.553], [7.704, 5.474, 6.183], [7.001, 9.549, 9.026], [0.225, 5.644, 5.976], [2.143, 3.384, 6.24], [7.676, 8.526, 6.406], [5.615, 3.677, 8.021], [6.231, 4.824, 5.776], [2.024, 1.841, 5.737], [4.769, 6.748, 9.949], [10.251, 1.271, 8.817], [0.423, 7.21, 5.52], [0.58, 5.734, 7.57], [1.295, 9.807, 5.804], [1.266, 4.502, 5.411], [0.193, 8.676, 6.244], [4.123, 7.213, 11.398], [5.838, 3.722, 11.274], [8.784, 1.44, 9.416], [8.475, 6.478, 10.43], [7.981, 2.216, 12.23], [7.94, 1.061, 13.367], [6.414, 8.827, 11.994], [9.049, 6.521, 22.615], [5.629, 5.837, 18.88], [7.299, 9.273, 24.388], [5.552, 7.984, 24.009], [4.066, 3.806, 16.535], [2.054, 4.001, 22.425], [0.216, 6.617, 16.922], [3.803, 1.591, 24.447], [6.302, 2.89, 19.101], [1.005, 9.238, 16.383], [7.295, 0.108, 20.772], [9.055, 2.742, 24.013], [0.301, 0.157, 22.914], [5.557, 3.992, 22.428], [0.305, 1.591, 24.442], [4.038, 1.216, 17.374], [9.212, 5.068, 18.699], [6.605, 9.753, 14.896], [9.05, 7.985, 24.007], [8.96, 9.403, 20.245], [3.796, 9.275, 24.383], [7.3, 6.833, 24.435], [3.874, 0.078, 20.86], [8.865, 2.453, 18.626], [1.626, 7.775, 19.711], [7.377, 4.986, 20.69], [7.301, 5.402, 22.909], [0.182, 1.212, 18.254], [4.222, 8.547, 19.283], [5.768, 10.214, 12.537], [4.67, 7.246, 17.694], [0.28, 5.143, 20.766], [0.523, 6.419, 18.974], [3.798, 6.835, 24.435], [3.801, 4.03, 24.381], [2.082, 3.92, 20.262], [2.18, 9.561, 20.178], [0.297, 9.276, 24.379], [3.799, 5.404, 22.909], [7.061, 7.829, 15.595], [1.671, 2.606, 17.434], [7.305, 1.589, 24.45], [3.802, 0.157, 22.921], [0.303, 4.032, 24.376], [5.384, 4.325, 20.185], [5.555, 9.243, 22.43], [2.052, 6.523, 22.611], [5.555, 2.739, 24.015], [2.054, 1.271, 22.627], [0.282, 10.229, 20.854], [5.551, 6.517, 22.618], [1.776, 0.177, 18.674], [2.048, 9.247, 22.425], [9.053, 3.996, 22.425], [2.054, 2.743, 24.011], [5.554, 1.268, 22.634], [5.022, 0.004, 16.085], [0.125, 10.012, 13.964], [9.052, 1.271, 22.629], [7.303, 0.154, 22.922], [6.82, 0.934, 17.294], [2.826, 7.188, 17.05], [6.996, 8.168, 20.033], [2.05, 7.987, 24.004], [3.711, 5.153, 20.861], [5.568, 9.548, 20.367], [0.3, 5.406, 22.903], [7.306, 4.029, 24.383], [9.045, 9.246, 22.428], [9.299, 3.783, 20.243], [7.688, 6.509, 19.179], [0.302, 6.836, 24.431], [1.884, 5.019, 18.717], [7.619, 6.012, 14.72], [5.753, 8.798, 17.066], [10.331, 4.482, 14.572], [7.293, 2.407, 17.798], [5.564, 1.484, 14.655], [8.421, 3.651, 12.909], [1.618, 7.36, 14.514], [7.601, 6.12, 12.365], [0.455, 2.632, 20.009], [1.46, 7.59, 16.11], [9.382, -0.259, 18.588], [4.388, 3.706, 10.609], [9.395, 7.488, 19.74], [3.663, 9.599, 15.145], [3.338, 2.73, 17.6], [5.664, 4.475, 14.988], [7.263, 3.594, 16.512], [10.112, 9.976, 15.516], [5.349, 6.519, 15.896], [9.086, 5.107, 16.212], [10.062, 1.028, 16.296], [2.408, 1.109, 12.99], [2.381, 9.485, 13.345]]}, "notes_on_the_results": {"known_limit": "Where our DFT code holds a lanthanide's 4f shell in the core, it uses pslibrary's PAW files with an added f projector. That projector was set by agreement with VASP, so a repeat in VASP isn't wholly independent. "}, "run_times": ["melt and quench of 2 cells with the learned potential PET-MAD, 64 runs (168 atoms): 2,203 to 5,305 s each on 4 vCPUs (AMD EPYC, Intel Xeon).", "r²SCAN relaxation in our DFT code, 128 runs (168 atoms): 153 to 782 s each on 16 vCPUs (AMD EPYC, Intel Xeon).", "HSE06 single point in our DFT code, 4 runs (168 atoms): 536 to 917 s each on 16 vCPUs (AMD EPYC)."]}